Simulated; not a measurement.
{"material": "perovskite CaTiO₃ with 1 Sc for Ti and 1 Nb for Ti in 8 formula units, in the lowest arrangement found, stress-free", "wanted": "its permittivity, soft modes and gap, as a capacitor's dielectric", "series": ["perovskite ATiO₃ with 1 Sc for Ti and 1 Nb for Ti in 8 formula units, in the lowest arrangement found, stress-free: A changes", "perovskite CaTiO₃ with 1 M for Ti and 1 Nb for Ti in 8 formula units, in the lowest arrangement found, stress-free: M changes", "perovskite CaTiO₃ with 1 Sc for Ti and 1 M for Ti in 8 formula units, in the lowest arrangement found, stress-free: M changes", "perovskite CaTiO₃ with 1 Sc for Ti in 8 formula units, made neutral, in the lowest arrangement found, stress-free: what makes it neutral changes"], "method": "Plane-wave PAW DFT in VASP 6.6.1 (a patched build, r10), at 0 K and without spin, in a neutral periodic cell, Ca₈Ti₆ScNbO₂₄. It has a cutoff of 600 eV, mostly the GW potentials, a correction for Pulay stress, and 8 k-points, moved a quarter of a step off Γ. The learned potential PET-MAD relaxed all 3 distinct arrangements of the added and missing atoms. It then searched for distortions from 40 shaken starts, and PBEsol relaxed its lowest 3 minima and went on from the lowest. As the cell repeats, its added Nb and Sc atoms form endless rows of sites under 4 Å apart. Each functional relaxed the atoms and the lattice itself, and went on downhill wherever a vibration at Γ was unstable, alone or with a strain, whose stiffness was taken from the learned potential. So only distortions with this cell's period were tried. PBEsol then relaxed the cell again from forms in which some or all of its oppositely polarised chains of octahedra were made parallel. None ended in another form of this phase that was clearly lower. Force constants are by central differences: along all 117 directions in PBEsol, and along the soft and polar ones (18 in r²SCAN+rVV10 and 25 in the LDA) in the others, with PBEsol's between the rest. Optical permittivities and Born charges are by perturbation theory, which VASP doesn't have for meta-GGAs. So each permittivity that is labelled r²SCAN+rVV10 has that functional's structure and forces, but PBEsol's optical part and Born charges on that structure. For fields of 1 MV/cm, the atoms are relaxed at fixed strain under the field's forces on their zero-field Born charges, with the symmetry that the field leaves. Gaps are on a finer mesh through Γ. A hybrid's is for the r²SCAN+rVV10 structure, as PBEsol's gap there plus the hybrid's change from it on a coarse mesh. The dielectric-dependent hybrid is PBE0 with its share of exact exchange set to 1 over PBEsol's mean optical permittivity there.", "definitions": "Permittivities are relative and at fixed strain, for one domain with classical ions at 0 K, and have no part from moving walls, hopping defects or carriers. a, b and c are the conventional axes of the ideal perovskite structure, as this cell deforms them. Where it shears them, values along a, b and c are along the three perpendicular directions that lie nearest to them. A mean is a third of the trace. A numerical range is for every force constant being 0.1 eV/Å² stiffer or softer, and a permittivity is given as over a value where a direction that carries a dipole is too flat to resolve. The permittivity between two fields is the change in electric displacement over the change in field, each applied to the relaxed cell. An axis's soft mode is the lowest transverse vibration that gives at least a tenth of the ions' permittivity along it, or else the one that gives most. Where several give about a tenth, a slight change in the forces can change which that is. A negative frequency is an imaginary one. A polar distortion is one that allows a polarisation which the ions on their ideal sites wouldn't, and may be only a dopant's off-centring. Shifts are from the nearest ideal sites, less the anions' mean shift. Their polarisation has no part from the electrons, and includes that of the atoms that move around a dopant or vacancy, which isn't ferroelectricity. Space groups hold within 0.012 Å, and coordinations are Hoppe's effective ones. A cell's framework is the bonds of the cations on Ti's sites, up to 1.3 times each one's mean length. The cell counts as its phase while it keeps most of the ideal framework's bonds, gains few others, and keeps roughly its shape, so it may be tilted, distorted, or rebuilt around a dopant.", "known_errors": ["Against measurements, where the first method is judged by marks that were set beforehand. In these checks alone, a cell with any polar distortion counts as having a 1/ε of 0, since none of the measured crystals is ferroelectric.", "1/ε of titanates and KTaO₃ at room temperature, in r²SCAN+rVV10, PBEsol and the LDA: 5 values are off by a mean 46%, 61% and 32%, or with signs −43%, −61% and −12% (mark 20%). That misses. Scored again afterwards, with each polar cell's own permittivity: 5 values are off by a mean 36%, 42% and 32%, or with signs −33%, −41% and −12%.", "1/ε of rutile, titanates and BaZrO₃ under 50 K, in r²SCAN+rVV10, PBEsol and the LDA: 6 values are off by a mean 32%, 49% and 31%, or with signs −27%, −49% and −2.7% (mark 20%). That misses.", "1/ε between undoped oxides or their axes, in r²SCAN+rVV10, PBEsol and the LDA: 20 changes are off by 23%, 24% and 26% of their mean size (mark 50%); the sign is right in 20, 20 and 20 of 20 (mark 80%). That passes. Scored again afterwards, with each polar cell's own permittivity: 20 changes are off by 24%, 26% and 26% of their mean size; the sign is right in 20, 19 and 20 of 20.", "1/ε with doping or alloying, in rutile, perovskites and MgO, where Al in rutile has only a sign, in r²SCAN+rVV10, PBEsol and the LDA: 7 changes are off by 132%, 122% and 136% of their mean size (mark 50%); the sign is right in 8, 5 and 7 of 10 (mark 80%). That misses. Scored again afterwards, with each polar cell's own permittivity: 7 changes are off by 62%, 72% and 63% of their mean size; the sign is right in 8, 6 and 7 of 10.", "Whether a crystal, alloy or strained film is ferroelectric when cold, in r²SCAN+rVV10, PBEsol and the LDA: it's right in 17, 15 and 17 of 19 (mark 80%). That passes.", "SrTiO₃'s permittivity between ±1 MV/cm at room temperature, from a fit that is probably extrapolated, and which of two directions in rutile a field lowers more, in r²SCAN+rVV10, PBEsol and the LDA: 1 value is off by 39%, 54% and 17%, or with signs 39%, 54% and 17% (mark 30%); the sign is right in 1, 1 and 1 of 1 (mark 100%). That misses.", "Undoped oxides' soft modes at room temperature, in r²SCAN+rVV10, PBEsol and the LDA: 11 values are off by a mean 17%, 27% and 15%, or with signs −14%, −27% and −9% (mark 15%). That misses.", "Undoped oxides' lattice constants at room temperature, in r²SCAN+rVV10, PBEsol and the LDA: 12 values are off by a mean 0.2%, 0.3% and 1.2%, or with signs −0.2%, −0.3% and −1.2% (mark 0.5%). That passes.", "Undoped oxides' optical permittivity, which for the first method is PBEsol's on its structure, in r²SCAN+rVV10, PBEsol and the LDA: 7 values are off by a mean 15%, 16% and 15%, or with signs 15%, 16% and 15% (mark 10%). That misses.", "Undoped oxides' gaps, mostly optical ones, in HSE06, the dielectric-dependent hybrid, r²SCAN+rVV10, PBEsol and the LDA: 18 values are off by a mean 8%, 6%, 29%, 42% and 40%, or with signs −2.6%, 3.0%, −29%, −42% and −40% (mark 10%); 11 changes are off by 38%, 20%, 38%, 48% and 43% of their mean size (mark 50%); the sign is right in 10, 11, 10, 9 and 10 of 11 (mark 80%). That passes.", "Undoped CaTiO₃'s permittivity in r²SCAN+rVV10 is about 290 to 590 along its axes, against a measured 170 at room temperature (quoted by Železný and others).", "A ferroelectric cell's permittivity is that of one frozen domain. So a dopant or strain that makes it more polar can lower it here, and yet raise it at room temperature, by bringing the Curie point nearer. No such permittivity has a check against measurements.", "A finer k-mesh moved a soft mode's force constant by up to 0.1 eV/Å² in rutile, anatase and SrTiO₃, which is about 3% of a permittivity of 100, and 30% of one of 1,000. Equivalent axes can differ by as much. Four cases were repeated whole on finer meshes, which moved their gaps by under 1%.", "In the first 63 repeats in Quantum ESPRESSO, with other potentials, PBEsol's 1/ε differed by a median 3%. Soft crystals differed more: KTaO₃'s permittivity was about 330 here and 2,500 there, and BaO's 109 and 75.", "A doped cell is one arrangement, and not an average over them. So the arrangement, and the cell's shape, can decide the sign of a change, and of a trend with the share.", "The learned potential slightly favours polar forms. Of the first 135 cells that were searched again from another seed, two ended lower, by 1 and 4 meV per formula unit. "], "doubts": ["Some of these results are doubtful; see the notes after them."], "static_permittivity_along_a_b_c": {"r²SCAN+rVV10": [320, 122, 321], "PBEsol": [251, 125, 260], "LDA": [226, 176, 161]}, "mean_static_permittivity": {"r²SCAN+rVV10": 255, "PBEsol": 212, "LDA": 188}, "principal_static_permittivities": {"r²SCAN+rVV10": [106, 246, 411], "PBEsol": [102, 215, 319], "LDA": [139, 177, 247]}, "optical_permittivity_along_a_b_c": {"PBEsol on the r²SCAN+rVV10 structure": [5.88, 5.8, 5.86], "PBEsol": [5.85, 5.77, 5.84], "LDA": [5.94, 5.93, 5.92]}, "along c (the most polarisable axis in PBEsol)": {"static_permittivity's_numerical_range": {"r²SCAN+rVV10": [263, 424], "PBEsol": [222, 318], "LDA": [147, 178]}, "permittivity_between_fields_of_±1_MV_per_cm": {"r²SCAN+rVV10": 149, "PBEsol": 157, "LDA": 123}, "polarisation_gained_in_each_field_uC_per_cm2": {"r²SCAN+rVV10": [11.83, 14.43], "PBEsol": [11.57, 16.09], "LDA": [9.51, 12.05]}, "energy_stored_in_each_field_J_per_cm3": {"r²SCAN+rVV10": [3.52, 4.95], "PBEsol": [2.92, 5.03], "LDA": [4.24, 4.59]}}, "soft_mode_along_a_b_c_per_cm": {"r²SCAN+rVV10": [50, 70, 50], "PBEsol": [56, 70, 56], "LDA": [60, 70, 60]}, "its_share_of_the_ions'_permittivity": {"r²SCAN+rVV10": [0.2, 0.14, 0.63], "PBEsol": [0.15, 0.25, 0.51], "LDA": [0.33, 0.24, 0.13]}, "the_cell's_lowest_and_highest_optical_vibration_per_cm": {"PBEsol": [56, 812]}, "gap_eV": {"r²SCAN+rVV10": 2.69, "PBEsol": 2.31, "LDA": 2.23, "HSE06": 3.81, "dielectric-dependent hybrid": 3.83}, "dielectric-dependent_hybrid's_share_of_exact_exchange": 0.171, "space_group": {"r²SCAN+rVV10": "P1, with a polar distortion", "PBEsol": "P1, with a polar distortion", "LDA": "P1, with a polar distortion"}, "a_b_c_A": {"r²SCAN+rVV10": [3.843, 3.85, 3.831], "PBEsol": [3.839, 3.847, 3.824], "LDA": [3.803, 3.803, 3.786]}, "angles_deg": {"r²SCAN+rVV10": [89.9, 90.1, 91.2], "PBEsol": [89.9, 90.1, 91.4], "LDA": [89.9, 90.1, 91.5]}, "volume_per_formula_unit_A3": {"r²SCAN+rVV10": 56.67, "PBEsol": 56.45, "LDA": 54.74}, "mean_polar_shift_of_Ti_along_a_b_c_A": {"r²SCAN+rVV10": [0.007, -0.056, 0.009], "PBEsol": [0.003, -0.062, 0.015], "LDA": [-0.013, -0.031, 0.008]}, "polarisation_of_the_ions'_shifts_by_formal_charges_uC_per_cm2": {"r²SCAN+rVV10": 6.3, "PBEsol": 7.0, "LDA": 3.9}, "mean_angle_at_the_anions_that_join_octahedra_deg": {"r²SCAN+rVV10": 152.4, "PBEsol": 152.0, "LDA": 151.4}, "what_explains_them_in_r²SCAN+rVV10": {"by_element": {"Ca": {"mean_bond_A": 2.456, "shortest_bond_A": 2.267, "coordination": 7.4, "largest_shift_A": 0.33, "mean_PBEsol_born_charge_along_a_b_c_e": [2.44, 2.48, 2.41]}, "Ti": {"mean_bond_A": 1.956, "shortest_bond_A": 1.874, "coordination": 5.9, "largest_shift_A": 0.09, "mean_PBEsol_born_charge_along_a_b_c_e": [6.6, 6.57, 6.68]}, "Nb": {"mean_bond_A": 1.975, "shortest_bond_A": 1.938, "coordination": 6.0, "largest_shift_A": 0.02, "mean_PBEsol_born_charge_along_a_b_c_e": [7.88, 6.86, 7.84]}, "Sc": {"mean_bond_A": 2.063, "shortest_bond_A": 2.054, "coordination": 6.0, "largest_shift_A": 0.01, "mean_PBEsol_born_charge_along_a_b_c_e": [5.03, 4.81, 4.97]}, "O": {"largest_shift_A": 0.57, "mean_PBEsol_born_charge_along_a_b_c_e": [-3.0, -2.96, -3.01]}}, "framework's_bonds": {"ideal": 48, "lost": 0, "new": 0}, "valence_edge": {"over_the_mean_potential_at_the_oxygen_cores_eV": 121.9, "elements'_shares": {"O": 0.95}}, "conduction_edge": {"over_the_mean_potential_at_the_oxygen_cores_eV": 124.59, "elements'_shares": {"Ti": 0.77, "Nb": 0.18}}}, "changes": {"from": "perovskite CaTiO₃, stress-free", "1000 over the mean static permittivity": {"r²SCAN+rVV10": 1.9, "PBEsol": 4.5, "LDA": 0.1, "methods_agree_on_the_sign": "too close to tell", "note": "In PBEsol this change is only an estimate, since a direction in the cell that it's compared with is too flat to resolve. With a force constant of 0.02 eV/Å² there, 1000 over that cell's permittivity is 0.2, but it could be from 0 to 0.9."}, "the permittivity between fields of ±1 MV/cm along the most polarisable axis": {"r²SCAN+rVV10": -42.0, "PBEsol": -51.0, "LDA": -26.0, "methods_agree_on_the_sign": "yes"}, "the gap, in eV": {"r²SCAN+rVV10": -0.15, "PBEsol": -0.12, "LDA": -0.19, "HSE06": -0.16, "dielectric-dependent hybrid": -0.03, "methods_agree_on_the_sign": "yes"}}, "r²SCAN+rVV10_structure": {"cell_A": [[7.686, -0.082, -0.007], [-0.082, 7.7, 0.004], [-0.007, 0.004, 7.661]], "fractional_positions": {"Ca": "0.0251 0.9754 0.0056; 0.9672 0.0112 0.4977; 0.0127 0.4772 0.0072; 0.9754 0.5280 0.4975; 0.5238 0.9665 0.0030; 0.4892 0.0207 0.4926; 0.5317 0.4867 0.0032; 0.4757 0.5244 0.4947", "Ti": "0.2559 0.2436 0.2464; 0.2455 0.7414 0.2519; 0.7544 0.2487 0.2511; 0.7474 0.2431 0.7520; 0.7481 0.7481 0.2509; 0.7526 0.7421 0.7536", "Nb": "0.2494 0.2504 0.7479", "Sc": "0.2502 0.7513 0.7493", "O": "0.2781 0.3129 0.0011; 0.9981 0.2132 0.2063; 0.2895 0.0074 0.2018; 0.2199 0.1901 0.4983; 0.9976 0.2035 0.7943; 0.3004 0.0113 0.8038; 0.1956 0.7181 0.0104; 0.9989 0.7906 0.2929; 0.2094 0.5000 0.2973; 0.3062 0.7859 0.4894; 0.9906 0.8010 0.7082; 0.2002 0.4919 0.6967; 0.6985 0.2255 0.9988; 0.4984 0.2904 0.2917; 0.7110 0.0014 0.2849; 0.7986 0.2755 0.4990; 0.5014 0.2998 0.7055; 0.7029 0.0054 0.7132; 0.7822 0.7942 0.0021; 0.5021 0.7110 0.2076; 0.7884 0.5006 0.2137; 0.7194 0.7077 0.4982; 0.5102 0.7039 0.7938; 0.7980 0.5000 0.7867"}}, "notes_on_the_results": {"doubts": ["In r²SCAN+rVV10 a vibration that carries a dipole is so soft that the static permittivity along c (the most polarisable axis in PBEsol) is uncertain by more than 20%.", "In PBEsol a field of 1 MV/cm seems to switch the cell to another polarisation or form, which may even lie slightly lower, so the permittivity between the fields includes that jump, and may not be reversible.", "In r²SCAN+rVV10, PBEsol and the LDA the cell is polar, so its permittivity may be a frozen ferroelectric's, and far from that at room temperature."]}, "run_times": ["a search with the learned potential PET-MAD (40 atoms): 302 s on 16 vCPUs (AMD EPYC).", "PBEsol relaxation in VASP, 6 runs (40 atoms): 376 to 802 s each on 32 vCPUs (AMD EPYC, Intel Xeon).", "PBEsol forces on displaced atoms in VASP, 13 runs (40 atoms): 1,428 to 6,998 s each on 32 vCPUs (AMD EPYC, Intel Xeon).", "r²SCAN+rVV10 relaxation in VASP (40 atoms): 1,121 s on 32 vCPUs (Intel Xeon).", "PBEsol permittivity and Born charges by perturbation theory in VASP, 2 runs (40 atoms): 1,232 to 1,649 s each on 32 vCPUs (AMD EPYC, Intel Xeon).", "r²SCAN+rVV10 forces on displaced atoms in VASP, 7 runs (40 atoms): 850 to 1,283 s each on 32 vCPUs (AMD EPYC, Intel Xeon).", "r²SCAN+rVV10 relaxation under constant forces in VASP, 5 runs (40 atoms): 983 to 1,768 s each on 32 vCPUs (AMD EPYC, Intel Xeon).", "PBEsol relaxation under constant forces in VASP, 2 runs (40 atoms): 628 to 641 s each on 32 vCPUs (Intel Xeon).", "LDA relaxation in VASP (40 atoms): 503 s on 32 vCPUs (Intel Xeon).", "LDA forces on displaced atoms in VASP, 4 runs (40 atoms): 292 to 1,666 s each on 32 vCPUs (AMD EPYC, Intel Xeon).", "LDA permittivity and Born charges by perturbation theory in VASP (40 atoms): 1,228 s on 32 vCPUs (AMD EPYC).", "LDA relaxation under constant forces in VASP, 2 runs (40 atoms): 616 to 900 s each on 32 vCPUs (AMD EPYC).", "r²SCAN+rVV10 levels on a fine mesh in VASP (40 atoms): 1,211 s on 32 vCPUs (AMD EPYC).", "PBEsol levels on a fine mesh in VASP, 2 runs (40 atoms): 493 to 553 s each on 32 vCPUs (AMD EPYC, Intel Xeon).", "LDA levels on a fine mesh in VASP (40 atoms): 469 s on 32 vCPUs (Intel Xeon).", "HSE06 single point in VASP (40 atoms): 676 s on 32 vCPUs (Intel Xeon).", "dielectric-dependent hybrid single point in VASP (40 atoms): 907 s on 32 vCPUs (AMD EPYC)."]}